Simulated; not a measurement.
{"formula": "BaPbGeO4", "space_group": "P2_12_12_1", "property": "Bader charges", "method": {"name": "r²SCAN, with Bader's analysis of the density", "program": "our DFT code", "known_error": "In our tests on over 100 crystals, our DFT code's and VASP's mean charges of an element differed by 0.01 e in the median, and by about 0.3 e at most, in perchlorates, where our DFT code's match a calculation with all the electrons."}, "notes": ["A Bader charge is not an oxidation state: in a salt it's usually smaller, and in an alloy it also counts how the atoms share the space.", "Our own script averages the atoms' charges, and gives any maximum of the density on a bond between two like atoms of a non-metal or metalloid to those atoms.", "The values leave out spin–orbit coupling.", "The remaining notes are on the crystal's structure and ground state.", "The gap in r²SCAN is typically 20 to 30% too narrow, by our tests.", "With spin–orbit coupling a gap in r²SCAN is usually too narrow, so it needn't be nearer the real one than the gap without."], "structure": {"cell": {"a": 6.23, "b": 7.69, "c": 10.209}, "sites": [["Ba", "4a", 0.0222, 0.2503, 0.2142], ["Pb", "4a", 0.0688, 0.4508, 0.5909], ["Ge", "4a", 0.0198, 0.958, 0.5902], ["O", "4a", 0.0636, 0.5496, 0.0603], ["O", "4a", 0.0885, 0.7388, 0.5553], ["O", "4a", 0.2, 0.4829, 0.801], ["O", "4a", 0.2434, 0.0482, 0.6662]], "relaxed_in": "r²SCAN", "starting_structure": "a calculated one from the Materials Project"}, "values": {"mean_charges_e": {"Ba": 1.63, "Pb": 1.33, "Ge": 2.4, "O": -1.34}, "mean_basin_volumes_Å3": {"Ba": 23.7, "Pb": 26.2, "Ge": 8.1, "O": 16.1}}, "ground_state": {"method": "r²SCAN", "program": "our DFT code", "energy_above_hull_meV_per_atom": 0, "magnetic_order": "none"}, "run_times": {"this_property": ["Our DFT code, r²SCAN single point with Bader charges (28 atoms, 72 k-points): 24 s on 16 vCPUs (AMD EPYC)."]}}